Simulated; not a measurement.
{"formula": "Ba2LaUO6", "space_group": "I4/m", "property": "Bader charges", "method": {"name": "r²SCAN+U (U = 1 eV on uranium), with Bader's analysis of the density", "program": "our DFT code", "known_error": "In our tests on over 100 crystals, our DFT code's and VASP's mean charges of an element differed by 0.01 e in the median, and by about 0.3 e at most, in perchlorates, where our DFT code's match a calculation with all the electrons."}, "notes": ["A Bader charge is not an oxidation state: in a salt it's usually smaller, and in an alloy it also counts how the atoms share the space.", "Our own script averages the atoms' charges, and gives any maximum of the density on a bond between two like atoms of a non-metal or metalloid to those atoms.", "The values leave out spin–orbit coupling.", "The remaining notes are on the crystal's structure and ground state.", "The ground state's moments on uranium are the spins alone, without the orbital moments that spin–orbit coupling brings. The real moments on uranium, and their order, may be quite different, or they may vanish.", "In our tests on UO₂, CeO₂ and CeF₃, the gap in r²SCAN+U was about 1 to 3 eV too narrow (against the measured gaps in Chen and Kaltsoyannis, J. Phys. Chem. C 126, 11426, 2022; Lukens et al., Chemical Science, 2023; and Itoh et al., Journal of Luminescence, 2009).", "With spin–orbit coupling a gap in r²SCAN+U is usually too narrow, so it needn't be nearer the real one than the gap without.", "r²SCAN+U can choose the wrong magnetic order, or give one to a crystal that really has none."], "caution": "The crystal's structure or ground state is in some doubt; see the notes after the results.", "structure": {"cell": {"a": 6.241, "c": 9.056}, "sites": [["Ba", "4d", 0, 0.5, 0.25], ["La", "2a", 0, 0, 0], ["U", "2b", 0, 0, 0.5], ["O", "4e", 0, 0, 0.2619], ["O", "8h", 0.1978, 0.331, 0]], "relaxed_in": "r²SCAN+U (U = 1 eV on uranium)", "starting_structure": "a calculated one from the Alexandria database"}, "values": {"mean_charges_e": {"Ba": 1.58, "La": 2.11, "U": 2.77, "O": -1.34}, "mean_basin_volumes_Å3": {"Ba": 25.0, "La": 18.1, "U": 15.1, "O": 15.5}}, "ground_state": {"method": "r²SCAN+U", "program": "our DFT code", "energy_above_hull_meV_per_atom": 8, "magnetic_order": "antiferromagnetic", "kind_of_order_is_decided_in_this_method": false}, "notes_on_the_results": {"notes": ["The remaining notes are on the crystal's structure and ground state.", "The crystal lies 8 meV per atom above another structure of this formula, one built by analogy with a form of Ba₂PrNbO₆, in space group R-3.", "The magnetic order is undecided, since the lowest states are too close to rank with confidence.", "The gap depends on the order: in r²SCAN+U and on the same k-points, another state, with a net moment of 1.0 μB per formula unit, has a gap that is 0.07 eV narrower."]}, "run_times": {"this_property": ["Our DFT code, r²SCAN+U single point with Bader charges (20 atoms, 108 k-points, spin-polarised): 41 s on 16 vCPUs (AMD EPYC)."]}}